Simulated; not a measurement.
{"formula": "CaYPd4Sn2", "space_group": "P-6m2", "property": "optical response and colour of a metal", "method": {"name": "r²SCAN", "program": "dft", "known_error": "In our tests on 21 metals, its reflectance near 633 nm missed the measured one by 4 percentage points in the median, but by 19 to 28 in copper, TiN and AuAl₂, and in an earlier test by 38 in VN."}, "notes": ["The spectrum is that of independent particles, without local fields or spin–orbit coupling. The free electrons' damping isn't calculated, but taken as 0.1 eV. The transitions between bands are smeared by 0.1 eV, and their lifetimes, which would smooth peaks and dips, are left out.", "A reflectance is a flat surface's at normal incidence, and the colour is that of its mirror reflection in daylight. They and ε are means over polarisations. The film is free-standing and has that mean ε, and the sunlight is AM1.5G. The sphere is far smaller than the wavelength, and a value for a range is a mean over photon energy. The dip is the lowest clear local minimum from 390 to 750 nm, and its place is only rough.", "The lowest plasmon is taken as the first energy at which ε₁ rises through zero with an ε₂ under 2, or under 5 if that zero is sharp. The strongest peak of energy loss can lie far higher. Over 8 eV ε₁ often grazes zero, so the plasmon can be many eV wide, and another zero could have counted. Its energy hasn't been tested against measurement."], "structure": {"cell": {"a": 4.566, "c": 9.05}, "sites": [["Ca", "1a", 0, 0, 0], ["Y", "1d", "1/3", "2/3", 0.5], ["Pd", "2g", 0, 0, 0.3354], ["Pd", "2h", "1/3", "2/3", 0.1772], ["Sn", "2i", "2/3", "1/3", 0.2502]], "relaxed_in": "r²SCAN", "starting_structure": "a calculated one from the Open Quantum Materials Database"}, "values": {"unscreened_plasma_energy_of_free_electrons_eV": 5.6, "least_unscreened_plasma_energy_over_polarisations_eV": 4.2, "polarisation_of_plasmon_and_onset": "across c", "lowest_plasmon_eV": 12.42, "interband_onset_eV": null, "reflectance_percent": {"450 nm": 31, "550 nm": 41, "633 nm": 61, "650 nm": 63}, "permittivity_at_633_nm": {"ε1": -4.6, "ε2": 7.9}, "dip_in_reflectance": {"wavelength_nm": 470, "reflectance_percent": 30}, "interband_ε2": {"0.5 eV": 31, "0.75 eV": 23, "1 eV": 13, "1.25 eV": 9.1, "1.5 eV": 7.9, "2 eV": 7.4, "3 eV": 7.8, "5 eV": 7.2}, "plasmonic_quality_−ε1/ε2_at_633_nm": 0.58, "colour_CIELAB": {"L*": 72, "a*": 13, "b*": 17, "C*": 21}, "sunlight_absorbed_by_an_opaque_piece_percent": 39, "daylight_through_a_10_nm_film_percent": 54, "width_of_hyperbolic_range_eV": 0.0, "absorption_of_a_small_sphere_in_water_um2_per_um3": {"400 to 700 nm": 29, "700 to 1350 nm": 6.9}, "mean_interband_ε2_from_800_to_2500_nm": 15}, "ground_state": {"method": "r²SCAN", "program": "dft", "energy_above_hull_meV_per_atom": 11, "magnetic_order": "none"}, "notes_on_the_results": {"notes": ["The free electrons' plasma energy is 5.60 eV (6.2 across c and 4.2 along c). The plasmon is given for light polarised across c, where the crystal conducts best. That polarisation's ε₁ first rises through zero at 2.36 eV, but with an ε₂ of 5.2 that is too damped to count as a plasmon. The lowest zero that is sharp, or has little loss, is the plasmon at 12.42 eV.", "Up to 8 eV, the mean ε₂ of the transitions between bands has a local peak of 9.2 at 3.4 eV. For light polarised across c, the ε₂ of the transitions between bands is already over 1 at 0.3 eV, the lowest energy that is looked at, so no onset is given. A clear window, in which it stays under 1 just above the plasmon, is looked for only where the plasmon lies under 5 eV.", "At 633 nm, by axis, ε is −5.9 + 4.6i across c and −1.9 + 15i along c. Depending on the polarisation, it reflects 65% across c and 51% along c, a contrast of 14 points.", "Between 0.5 and 5 eV, a small sphere of it in water absorbs with its most prominent peak at 2.11 eV, where its cross-section for each volume is 39 μm² per μm³ and ε is −3.1 + 4.6i for the polarisation that absorbs most. By 5 eV that cross-section has risen further, to 56. The sphere's plasmon needs ε₁ near −3.5 and a small ε₂.", "From 5.08 eV to 7.62 eV, ε₁ is negative for one polarisation and positive for another, and that is the widest of several such stretches. But to count as hyperbolic it has to be larger in size than ε₂ in both, and no such range is 0.05 eV wide. Within that stretch it comes nearest at 5.80 eV, where ε is −2.4 + 5.6i across c and 1.4 + 4.8i along c."]}, "run_times": {"this_property": ["r²SCAN single point with independent-particle optics (8 atoms, 500 k-points, 140 bands, k·p interpolation between the k-points): 98 s on 4 vCPUs (Intel Xeon)."]}}